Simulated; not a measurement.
{"formula": "Ca2Zr3O8", "space_group": "C2/m", "property": "point defect", "of": {"defect": "F on O's site", "site": ["O", "4i", 0.3968, 0, 0.5687]}, "method": {"name": "HSE06 supercell at one k-point, with the atoms held where r²SCAN left them after a search in PBEsol, and corrected for its size", "program": "VASP 6.6.1, with our DFT code for the band gap and the permittivities, and pydefect 0.10.1 for the correction"}, "notes": ["Charges from +1 to −1 were calculated, in a supercell of 65 atoms whose images lie 9.7 Å apart. There, at one mean-value k-point, away from Γ, VASP relaxed twelve defect structures with PBEsol, and then, with r²SCAN, the best at each charge that the defect held. A relaxation stops, often at its first step in the second functional, once it is predicted to gain under 4 meV more in the first or 8 meV in the second, and that gain is counted. One that runs out of steps may have up to 50 meV left. The size correction (after Kumagai and Oba) uses a static permittivity of 10.7 to 19.2 by axis. Of three sites it is on the one that is lowest at a charge of +1, by 0.02 and 0.19 eV in PBEsol. Its other charges were started only there, and on another site its levels may differ.", "Only the nearest neighbours are listed, so longer bonds may be left out.", "The remaining notes are on the crystal's structure and ground state.", "The gap in r²SCAN is typically 20 to 30% too narrow, by our tests."], "caution": "Some of these results are doubtful; see the notes after them.", "values": {"host_band_gap_eV": 5.39, "stable_charges": [1, 0], "further_charges_may_be_stable": true, "transition_levels": [{"charges": "+1/0", "above_valence_band_eV": null, "below_conduction_band_eV": null}]}, "structure": {"cell": {"a": 11.301, "b": 6.514, "c": 5.422, "beta": 111.2}, "sites": [["Ca", "4i", 0.2799, 0, 0.849], ["Zr", "2a", 0, 0, 0], ["Zr", "4h", 0, 0.2639, 0.5], ["O", "4i", 0.1017, 0, 0.4138], ["O", "4i", 0.3968, 0, 0.5687], ["O", "8j", 0.1109, 0.2185, 0.8974]], "relaxed_in": "r²SCAN", "starting_structure": "a calculated one from the Open Quantum Materials Database"}, "ground_state": {"method": "r²SCAN", "program": "our DFT code", "energy_above_hull_meV_per_atom": 59, "magnetic_order": "none"}, "notes_on_the_results": {"notes": ["VASP then ran HSE06 on two of the defect's structures and on the perfect cell, with the atoms held. Those are the states that were stable in r²SCAN or might become so, and the hybrid hasn't tested any other charge. The valence-band top is the perfect cell's highest level, moved by r²SCAN's step from its k-point to the true top, and the gap of 5.4 eV is HSE06's by our DFT code.", "As the Fermi level rises through the gap, the defect's charge goes from +1 to 0. (+1/0) isn't settled: at a charge of 0, the study in r²SCAN, with self-interaction taken out, traps its electron, and the hybrid binds it less than that study does, and by under 0.6 eV if at all, on a structure from that study. It isn't known whether the defect can turn negative.", "Counting from the valence-band top, the study from r²SCAN's energies, in the same gap, has (+1/0) at 4.70 eV. That study's energy at a charge of 0 isn't plain r²SCAN's, whose self-interaction tends to spread a carrier. The trapped electron's energy is taken from its orbital, as calculated in the same structure without that carrier.", "At a charge of +1, it has 2 Zr at 2.23 Å and 1 Ca at 2.41 Å, where O had 2 Zr at 2.04 Å and 1 Ca at 2.35 Å.", "With self-interaction taken out, the study in r²SCAN traps an electron 0.70 eV from the conduction-band bottom, at a charge of 0. Methods can differ by half an eV or more on such a carrier, even on one structure.", "At a charge of −1 the extra electrons spread widely from each of the search's usual starting structures that settled in PBEsol, whose conduction band lies too low. So four distorted starting structures were relaxed again at a k-point where that band lies 0.22 eV higher. None gave a settled structure with those electrons localised in the gap. A DX centre isn't ruled out.", "These further numbers aren't settled. A state at a charge of 0 isn't counted, since a carrier is bound less than in r²SCAN with its self-interaction taken out. If it is counted, then by HSE06's own states, at +1 and 0, (+1/0) lies 0.20 eV below the conduction-band bottom.", "No starting structure put a second electron into the first one's distortion, so a state with two may lie lower than any here, which would deepen its level or add one.", "HSE06 often makes so wide a gap too narrow, by a few tenths of an eV or, in the widest, by over 2 eV, so levels may lie further from one edge or both than is given, and one just inside the true gap may be missed.", "The remaining notes are on the crystal's structure and ground state.", "Learned potentials relaxed some other structures of this formula and put them higher, and DFT didn't calculate them, so one may still be lower."], "on_the_method": {"known_error": "Twenty donors' levels were 0.13 eV from measured ones on average, but the eight deeper than 0.1 eV were 0.3 off and the worst 1.2."}}, "run_times": {"this_property": ["Our DFT code, r²SCAN single point (13 atoms, 60 k-points): 6 s on 4 vCPUs (Intel Xeon Platinum 8488C).", "Our DFT code, HSE06 single point with band energies (13 atoms, 30 k-points, bands at 6 k-points): 40 s on 16 vCPUs (AMD EPYC).", "Our DFT code, r²SCAN single point with band energies (13 atoms, 135 k-points, bands at 4 k-points): 13 s on 4 vCPUs (Intel Xeon 6975P-C).", "Our DFT code, r²SCAN DFPT Γ-point phonons, permittivity and Born charges with their ground state (13 atoms, 60 k-points, further k-points of its own for the field's response): 16 s on 16 vCPUs (AMD EPYC).", "pydefect, finite-size charge corrections, 15 runs: 2 to 3 s each on 4 vCPUs (AMD EPYC), summing to 36 s.", "Its runs, timed or not, include those on the perfect crystal, and the semilocal search for the defect's structures."]}}